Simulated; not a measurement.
{"formula": "Ca2PdO4", "space_group": "Pbam", "property": "point defect", "of": {"defect": "interstitial O"}, "method": {"name": "HSE06 supercell at one k-point, with the atoms held where r²SCAN left them after a search in PBEsol, and corrected for its size", "program": "VASP 6.6.1, with our DFT code for the band gap and the permittivities, and pydefect 0.10.1 for the correction"}, "notes": ["Charges from 0 to −2 were calculated, in a supercell of 84 atoms whose images lie 11.0 Å apart. There, at one mean-value k-point, away from Γ, VASP relaxed ten defect structures with PBEsol, and then, with r²SCAN, the best at each charge that the defect held. A relaxation stops, often at its first step in the second functional, once it is predicted to gain under 4 meV more in the first or 8 meV in the second, and that gain is counted. One that runs out of steps may have up to 50 meV left. The size correction (after Kumagai and Oba) uses a static permittivity of 11.3 to 13.7 by axis.", "Each charge's spin was chosen at a k-point that splits degenerate levels, and in PBEsol unless another came close there, so a higher one may be the true one. Only its likeliest places were calculated, so a lower one may have been missed. Only the nearest neighbours are listed, so longer bonds may be left out.", "In such a compound of Pd, HSE06's gap may be too wide as well as too narrow, and the levels' depths err with it."], "caution": "Some of these results are doubtful; see the notes after them.", "values": {"host_band_gap_eV": 2.44, "stable_charges": [0, -1], "further_charges_may_be_stable": true, "transition_levels": [{"charges": "0/-1", "above_valence_band_eV": 2.16, "below_conduction_band_eV": 0.28}]}, "structure": {"cell": {"a": 5.756, "b": 9.422, "c": 3.204}, "sites": [["Ca", "4g", 0.0825, 0.3151, 0], ["Pd", "2b", 0, 0, 0.5], ["O", "4g", 0.213, 0.0488, 0], ["O", "4h", 0.1334, 0.8029, 0.5]], "relaxed_in": "r²SCAN", "starting_structure": "a calculated one from the Open Quantum Materials Database"}, "ground_state": {"method": "r²SCAN", "program": "our DFT code", "energy_above_hull_meV_per_atom": 0, "magnetic_order": "none"}, "notes_on_the_results": {"notes": ["VASP then ran HSE06 on four of the defect's structures and on the perfect cell, with the atoms held. Those are the states that were stable in r²SCAN or might become so, and the hybrid hasn't tested any other charge. The valence-band top is the perfect cell's highest level, moved by r²SCAN's step from its k-point to the true top, and the gap of 2.4 eV is HSE06's by our DFT code.", "The study in r²SCAN has these doubts. At a charge of −2, but for the move of the conduction-band bottom to HSE06's, electrons are bound hardly more deeply than in the perfect crystal, if at all, and may lie on the host. So that charge isn't counted. Whether a charge more negative than −1 is stable isn't known, since that turns on an energy that this method can't give. The hybrid ran only on its structures, so a level beside a charge of −2 isn't settled here either.", "As the Fermi level rises through the gap, the defect's charge goes from 0 to −1. (0/−1) lies 2.16 eV above the valence-band top and 0.28 eV below the conduction-band bottom. No positive state was found to be stable in the gap.", "Counting from the valence-band top, the study from r²SCAN's energies, in the same gap, has (0/−1) at 1.84 eV; (−1/−2) at 2.25 eV. Not all of that study's levels are settled.", "At a charge of −1, with one unpaired electron and 79% of the atoms' spin on one O, it has 4 Ca at 2.29 Å and 4 O at 2.49 Å. At a charge of 0, it has 1 O at 1.45 Å, and one O atom has moved 0.9 Å away from it.", "At a charge of 0, HSE06 leaves a force of 1.2 eV/Å, net of any in the perfect cell, on an atom, so that state might gain up to some tenths of an eV by relaxing.", "This method has missed carriers that trap themselves on low-spin Co in its oxides, so it may miss one on Pd here, and a level near a band edge may in truth be deeper. No run was made at a positive charge, since the search stops where PBEsol shows no level of the defect's own for more holes, so such a state isn't ruled out.", "The remaining notes are on the crystal's structure and ground state.", "In our tests on compounds of Rh, Ir, Pd, Pt or Au with oxygen or a halogen, so narrow a gap in r²SCAN was typically 45 to 65% narrower than HSE06's, which may itself be too wide."], "on_the_method": {"known_error": "This sort of defect wasn't checked systematically, but donors' levels deeper than 0.1 eV were 0.3 eV from measured ones on average, and anion vacancies' 0.5 eV."}}, "run_times": {"this_property": ["Our DFT code, r²SCAN single point (14 atoms, 60 k-points): 8 s on 4 vCPUs (AMD EPYC).", "Our DFT code, HSE06 single point with band energies (14 atoms, 135 k-points, bands at 3 k-points): 88 s on 16 vCPUs (AMD EPYC).", "Our DFT code, r²SCAN single point with band energies (14 atoms, 135 k-points, bands at 4 k-points): 10 s on 4 vCPUs (AMD EPYC).", "Our DFT code, r²SCAN DFPT Γ-point phonons, permittivity and Born charges with their ground state (14 atoms, 120 k-points, further k-points of its own for the field's response): 54 s on 16 vCPUs (AMD EPYC).", "pydefect, finite-size charge corrections, 16 runs: 2 to 3 s each on 4 vCPUs, summing to 37 s.", "Its runs, timed or not, include those on the perfect crystal, and the semilocal search for the defect's structures."]}}